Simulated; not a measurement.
{"material": "amorphous DyTaO₄ on 4H-SiC", "family": "amorphous insulators on GaN and silicon carbide", "design": {"channel": "4H-SiC", "host": "Dy", "guest": "Ta", "share": 0.5, "nitrogen": 0}, "what": "one periodic stack of amorphous DyTaO₄ and 4H-SiC(0001), with two interfaces", "formula": "Dy15Ta15C120H24O72Si120", "method": "Quenched from the melt with the learned potential PET-MAD, and partly relaxed in r²SCAN (our DFT code) with the channel's inner planes held. The barriers use this stack's line-up, HSE06 edges for the channel, and dielectric-dependent PBE0 edges for the vibrating glass. The channel is two mirrored halves, whose backs are capped with hydrogen and face each other across a gap.", "check_against_measurements": {"summary": "Barriers for holes were compared with 18 photoemission values from three groups, mostly of simple oxides on GaN. A change of insulator within one group's values was 0.63 eV off, against 1.03 eV for predicting no change, but among the metal oxides alone it was hardly better than predicting no change. Barriers for electrons failed the same check (1.6 eV off, no better than no change), and oxynitrides, the interface's own dipole and the other properties are unchecked.", "properties": {"barrier for holes": {"bar": "missed, with an error in a change of 0.63 eV, where 0.5 was allowed and predicting no change gives 1.03", "least_change_taken_as_resolved": "0.65 eV"}}, "failed": {"barrier for electrons": "an error in a change of 1.63 eV, against a bar of 0.50 and 1.60 for predicting no change"}}, "known_limit": "Against 12 measured cases on GaN and SiC, ten of this method's conduction edges were within about 0.8 eV, as often high as low. MgO's was about 3 eV too low, and that of an oxide of Al and Ti 1.5 eV too high. So a change in the barrier for electrons between insulators was no better than predicting none. Where our DFT code holds a lanthanide's 4f shell in the core, it uses pslibrary's PAW files with an added f projector. That projector was set by agreement with VASP, so a repeat in VASP isn't wholly independent.", "caveats": ["The learned potential treated Dy as Y. DFT has Dy with its 4f shell in the core, so the edges leave out any 4f levels.", "By our own rule, a cell is partly crystallised if its cations' strongest Bragg peak is over half a perfect crystal's. Glassy ones have 0.15 to 0.4 of it, and some lie between.", "The hybrid's gaps of these glasses can miss those of real films by about 2 eV either way. Silica's is 9.9 eV against a measured 8.9 (Afanas'ev and Stesmans, 2000), and MgO's barriers on GaN are 2.3 eV for holes and 0.1 for electrons, against a measured 1.2 and 2.8 (Supardan and colleagues, 2019)."], "quench_ps": 13.8, "partly_crystallised": false, "strongest_bragg_peak_of_the_cations": 0.49, "barriers_ev": {"electrons": 0.124, "holes": 2.581}, "r2scan_gap_at_one_k_point_ev": 2.295, "largest_force_left_ev_angstrom": 0.097, "structure_from_learned_potential": {"lattice_angstrom": [[9.228, 5.328, 0.0], [-9.228, 5.328, 0.0], [0.0, 0.0, 44.198]], "sites_fractional": [["Si", 0.0027, 0.5013, 0.6217], ["Si", 0.1608, 0.8318, 0.6202], ["Si", 0.0003, 0.0085, 0.6197], ["Si", 0.1696, 0.3379, 0.6205], ["Si", 0.3335, 0.6716, 0.6219], ["Si", 0.3312, 0.1634, 0.6208], ["Si", 0.5002, 0.506, 0.6209], ["Si", 0.6702, 0.8392, 0.6214], ["Si", 0.5062, 0.0058, 0.6191], ["Si", 0.6642, 0.3356, 0.6185], ["Si", 0.8305, 0.6683, 0.6211], ["Si", 0.8333, 0.1691, 0.6196], ["C", 0.1664, 0.6676, 0.6065], ["C", 0.333, 0.9981, 0.6064], ["C", 0.1703, 0.1717, 0.6059], ["C", 0.3346, 0.5059, 0.6065], ["C", 0.5012, 0.8356, 0.6068], ["C", 0.4973, 0.3359, 0.6063], ["C", 0.6662, 0.6705, 0.6064], ["C", 0.8314, 0.0032, 0.6052], ["C", 0.6688, 0.1714, 0.6048], ["C", 0.8351, 0.5019, 0.6068], ["C", 0.9977, 0.8366, 0.6063], ["C", 0.0009, 0.335, 0.6065], ["Si", 0.1667, 0.6666, 0.5635], ["Si", 0.3329, 0.9993, 0.5634], ["Si", 0.1676, 0.1678, 0.5633], ["Si", 0.3337, 0.5013, 0.5636], ["Si", 0.4999, 0.8332, 0.5636], ["Si", 0.4991, 0.3339, 0.5633], ["Si", 0.6666, 0.6675, 0.5636], ["Si", 0.8326, 0.0003, 0.563], ["Si", 0.6672, 0.1673, 0.5625], ["Si", 0.8341, 0.5005, 0.5635], ["Si", 0.9994, 0.8338, 0.5635], ["Si", 0.0001, 0.3336, 0.5634], ["C", 0.1667, 0.5, 0.5489], ["C", 0.3333, 0.8333, 0.5489], ["C", 0.1667, 1.0, 0.5489], ["C", 0.3333, 0.3333, 0.5489], ["C", 0.5, 0.6667, 0.5489], ["C", 0.5, 0.1667, 0.5489], ["C", 0.6667, 0.5, 0.5489], ["C", 0.8333, 0.8333, 0.5489], ["C", 0.6667, 1.0, 0.5489], ["C", 0.8333, 0.3333, 0.5489], ["C", 0.0, 0.6667, 0.5489], ["C", 0.0, 0.1667, 0.5489], ["Si", 0.1667, 0.5, 0.5061], ["Si", 0.3333, 0.8333, 0.5061], ["Si", 0.1667, 1.0, 0.5061], ["Si", 0.3333, 0.3333, 0.5061], ["Si", 0.5, 0.6667, 0.5061], ["Si", 0.5, 0.1667, 0.5061], ["Si", 0.6667, 0.5, 0.5061], ["Si", 0.8333, 0.8333, 0.5061], ["Si", 0.6667, 1.0, 0.5061], ["Si", 0.8333, 0.3333, 0.5061], ["Si", 0.0, 0.6667, 0.5061], ["Si", 0.0, 0.1667, 0.5061], ["C", 0.1667, 0.6667, 0.4918], ["C", 0.3333, 0.0, 0.4918], ["C", 0.1667, 0.1667, 0.4918], ["C", 0.3333, 0.5, 0.4918], ["C", 0.5, 0.8333, 0.4918], ["C", 0.5, 0.3333, 0.4918], ["C", 0.6667, 0.6667, 0.4918], ["C", 0.8333, 0.0, 0.4918], ["C", 0.6667, 0.1667, 0.4918], ["C", 0.8333, 0.5, 0.4918], ["C", 0.0, 0.8333, 0.4918], ["C", 0.0, 0.3333, 0.4918], ["Si", 0.1667, 0.6667, 0.4491], ["Si", 0.3333, 0.0, 0.4491], ["Si", 0.1667, 0.1667, 0.4491], ["Si", 0.3333, 0.5, 0.4491], ["Si", 0.5, 0.8333, 0.4491], ["Si", 0.5, 0.3333, 0.4491], ["Si", 0.6667, 0.6667, 0.4491], ["Si", 0.8333, 0.0, 0.4491], ["Si", 0.6667, 0.1667, 0.4491], ["Si", 0.8333, 0.5, 0.4491], ["Si", 0.0, 0.8333, 0.4491], ["Si", 0.0, 0.3333, 0.4491], ["C", 1.0, 0.5, 0.435], ["C", 0.1667, 0.8333, 0.435], ["C", 0.0, 0.0, 0.435], ["C", 0.1667, 0.3333, 0.435], ["C", 0.3333, 0.6667, 0.435], ["C", 0.3333, 0.1667, 0.435], ["C", 0.5, 0.5, 0.435], ["C", 0.6667, 0.8333, 0.435], ["C", 0.5, 1.0, 0.435], ["C", 0.6667, 0.3333, 0.435], ["C", 0.8333, 0.6667, 0.435], ["C", 0.8333, 0.1667, 0.435], ["Si", 1.0, 0.5, 0.3922], ["Si", 0.1667, 0.8333, 0.3922], ["Si", 0.0, 0.0, 0.3922], ["Si", 0.1667, 0.3333, 0.3922], ["Si", 0.3333, 0.6667, 0.3922], ["Si", 0.3333, 0.1667, 0.3922], ["Si", 0.5, 0.5, 0.3922], ["Si", 0.6667, 0.8333, 0.3922], ["Si", 0.5, 1.0, 0.3922], ["Si", 0.6667, 0.3333, 0.3922], ["Si", 0.8333, 0.6667, 0.3922], ["Si", 0.8333, 0.1667, 0.3922], ["C", 0.1667, 0.6667, 0.3779], ["C", 0.3333, 0.0, 0.3779], ["C", 0.1667, 0.1667, 0.3779], ["C", 0.3333, 0.5, 0.3779], ["C", 0.5, 0.8333, 0.3779], ["C", 0.5, 0.3333, 0.3779], ["C", 0.6667, 0.6667, 0.3779], ["C", 0.8333, 0.0, 0.3779], ["C", 0.6667, 0.1667, 0.3779], ["C", 0.8333, 0.5, 0.3779], ["C", 0.0, 0.8333, 0.3779], ["C", 0.0, 0.3333, 0.3779], ["H", 0.1667, 0.6667, 0.3537], ["H", 0.3333, 0.0, 0.3537], ["H", 0.1667, 0.1667, 0.3537], ["H", 0.3333, 0.5, 0.3537], ["H", 0.5, 0.8333, 0.3537], ["H", 0.5, 0.3333, 0.3537], ["H", 0.6667, 0.6667, 0.3537], ["H", 0.8333, 0.0, 0.3537], ["H", 0.6667, 0.1667, 0.3537], ["H", 0.8333, 0.5, 0.3537], ["H", 0.0, 0.8333, 0.3537], ["H", 0.0, 0.3333, 0.3537], ["Si", 0.0006, 0.5009, 0.9982], ["Si", 0.1652, 0.8339, 0.0005], ["Si", 0.9973, 0.9975, 0.9981], ["Si", 0.1649, 0.3353, 0.9984], ["Si", 0.3351, 0.669, 0.0006], ["Si", 0.332, 0.1634, 0.9996], ["Si", 0.4979, 0.4992, 0.0027], ["Si", 0.665, 0.8373, 0.0], ["Si", 0.4953, 0.0001, 0.9997], ["Si", 0.6688, 0.3379, 0.9995], ["Si", 0.8316, 0.6646, 0.999], ["Si", 0.8345, 0.1671, 0.9989], ["C", 0.167, 0.667, 0.0138], ["C", 0.3316, 0.9997, 0.0149], ["C", 0.1655, 0.1669, 0.0127], ["C", 0.3318, 0.5004, 0.0147], ["C", 0.4993, 0.8363, 0.0145], ["C", 0.4997, 0.3325, 0.0139], ["C", 0.6662, 0.6683, 0.0138], ["C", 0.8328, 0.0002, 0.0137], ["C", 0.6651, 0.1679, 0.0129], ["C", 0.834, 0.501, 0.0138], ["C", 0.9969, 0.8312, 0.0136], ["C", 0.9995, 0.3343, 0.0135], ["Si", 0.1665, 0.6665, 0.0567], ["Si", 0.333, 0.9999, 0.0572], ["Si", 0.166, 0.1665, 0.0561], ["Si", 0.3325, 0.4998, 0.0572], ["Si", 0.5, 0.8343, 0.0571], ["Si", 0.5, 0.3328, 0.057], ["Si", 0.6672, 0.6675, 0.0569], ["Si", 0.8335, 0.0002, 0.0565], ["Si", 0.6665, 0.1671, 0.0563], ["Si", 0.8338, 0.5002, 0.0566], ["Si", 0.9992, 0.8328, 0.0565], ["Si", 1.0, 0.3334, 0.0563], ["C", 0.1667, 0.5, 0.0711], ["C", 0.3333, 0.8333, 0.0711], ["C", 0.1667, 1.0, 0.0711], ["C", 0.3333, 0.3333, 0.0711], ["C", 0.5, 0.6667, 0.0711], ["C", 0.5, 0.1667, 0.0711], ["C", 0.6667, 0.5, 0.0711], ["C", 0.8333, 0.8333, 0.0711], ["C", 0.6667, 1.0, 0.0711], ["C", 0.8333, 0.3333, 0.0711], ["C", 0.0, 0.6667, 0.0711], ["C", 0.0, 0.1667, 0.0711], ["Si", 0.1667, 0.5, 0.1139], ["Si", 0.3333, 0.8333, 0.1139], ["Si", 0.1667, 1.0, 0.1139], ["Si", 0.3333, 0.3333, 0.1139], ["Si", 0.5, 0.6667, 0.1139], ["Si", 0.5, 0.1667, 0.1139], ["Si", 0.6667, 0.5, 0.1139], ["Si", 0.8333, 0.8333, 0.1139], ["Si", 0.6667, 1.0, 0.1139], ["Si", 0.8333, 0.3333, 0.1139], ["Si", 0.0, 0.6667, 0.1139], ["Si", 0.0, 0.1667, 0.1139], ["C", 0.1667, 0.6667, 0.1282], ["C", 0.3333, 0.0, 0.1282], ["C", 0.1667, 0.1667, 0.1282], ["C", 0.3333, 0.5, 0.1282], ["C", 0.5, 0.8333, 0.1282], ["C", 0.5, 0.3333, 0.1282], ["C", 0.6667, 0.6667, 0.1282], ["C", 0.8333, 0.0, 0.1282], ["C", 0.6667, 0.1667, 0.1282], ["C", 0.8333, 0.5, 0.1282], ["C", 0.0, 0.8333, 0.1282], ["C", 0.0, 0.3333, 0.1282], ["Si", 0.1667, 0.6667, 0.1709], ["Si", 0.3333, 0.0, 0.1709], ["Si", 0.1667, 0.1667, 0.1709], ["Si", 0.3333, 0.5, 0.1709], ["Si", 0.5, 0.8333, 0.1709], ["Si", 0.5, 0.3333, 0.1709], ["Si", 0.6667, 0.6667, 0.1709], ["Si", 0.8333, 0.0, 0.1709], ["Si", 0.6667, 0.1667, 0.1709], ["Si", 0.8333, 0.5, 0.1709], ["Si", 0.0, 0.8333, 0.1709], ["Si", 0.0, 0.3333, 0.1709], ["C", 1.0, 0.5, 0.185], ["C", 0.1667, 0.8333, 0.185], ["C", 0.0, 0.0, 0.185], ["C", 0.1667, 0.3333, 0.185], ["C", 0.3333, 0.6667, 0.185], ["C", 0.3333, 0.1667, 0.185], ["C", 0.5, 0.5, 0.185], ["C", 0.6667, 0.8333, 0.185], ["C", 0.5, 1.0, 0.185], ["C", 0.6667, 0.3333, 0.185], ["C", 0.8333, 0.6667, 0.185], ["C", 0.8333, 0.1667, 0.185], ["Si", 1.0, 0.5, 0.2279], ["Si", 0.1667, 0.8333, 0.2279], ["Si", 0.0, 0.0, 0.2279], ["Si", 0.1667, 0.3333, 0.2279], ["Si", 0.3333, 0.6667, 0.2279], ["Si", 0.3333, 0.1667, 0.2279], ["Si", 0.5, 0.5, 0.2279], ["Si", 0.6667, 0.8333, 0.2279], ["Si", 0.5, 1.0, 0.2279], ["Si", 0.6667, 0.3333, 0.2279], ["Si", 0.8333, 0.6667, 0.2279], ["Si", 0.8333, 0.1667, 0.2279], ["C", 0.1667, 0.6667, 0.2421], ["C", 0.3333, 0.0, 0.2421], ["C", 0.1667, 0.1667, 0.2421], ["C", 0.3333, 0.5, 0.2421], ["C", 0.5, 0.8333, 0.2421], ["C", 0.5, 0.3333, 0.2421], ["C", 0.6667, 0.6667, 0.2421], ["C", 0.8333, 0.0, 0.2421], ["C", 0.6667, 0.1667, 0.2421], ["C", 0.8333, 0.5, 0.2421], ["C", 0.0, 0.8333, 0.2421], ["C", 0.0, 0.3333, 0.2421], ["H", 0.1667, 0.6667, 0.2663], ["H", 0.3333, 0.0, 0.2663], ["H", 0.1667, 0.1667, 0.2663], ["H", 0.3333, 0.5, 0.2663], ["H", 0.5, 0.8333, 0.2663], ["H", 0.5, 0.3333, 0.2663], ["H", 0.6667, 0.6667, 0.2663], ["H", 0.8333, 0.0, 0.2663], ["H", 0.6667, 0.1667, 0.2663], ["H", 0.8333, 0.5, 0.2663], ["H", 0.0, 0.8333, 0.2663], ["H", 0.0, 0.3333, 0.2663], ["O", 0.8747, 0.6201, 0.9012], ["O", 0.8177, 0.6486, 0.9616], ["O", 0.1878, 0.0223, 0.912], ["O", 0.1191, 0.6035, 0.7152], ["Ta", 0.7221, 0.6551, 0.7479], ["O", 0.4887, 0.3688, 0.7938], ["O", 0.6435, 0.8285, 0.9628], ["Dy", 0.863, 0.0065, 0.6917], ["O", 0.2465, 0.1067, 0.8385], ["O", 0.4544, 0.8478, 0.718], ["Ta", 0.5138, 0.6529, 0.9398], ["O", 0.5297, 0.0243, 0.6563], ["O", 0.7191, 0.7931, 0.7222], ["O", 0.1753, 0.3609, 0.6573], ["O", 0.6054, 0.9155, 0.7745], ["O", 0.4667, 0.5837, 0.829], ["O", 0.2642, 0.7932, 0.912], ["Dy", 0.0762, 0.4374, 0.8174], ["O", 0.0131, 0.9002, 0.8633], ["O", 0.9464, 0.9479, 0.8051], ["O", 0.4805, 0.111, 0.8277], ["Ta", 0.3044, 0.0381, 0.8043], ["O", 0.9608, 0.0702, 0.8975], ["O", 0.5246, 0.3875, 0.9124], ["O", 0.1415, 0.8498, 0.8044], ["O", 0.9931, 0.0724, 0.7475], ["O", 0.6485, 0.3209, 0.656], ["O", 0.679, 0.6804, 0.9176], ["O", 0.3613, 0.5513, 0.9134], ["O", 0.3881, 0.9723, 0.7721], ["Dy", 0.5151, 0.6922, 0.6915], ["O", 0.2934, 0.6752, 0.7976], ["O", 0.5814, 0.4911, 0.7273], ["O", 0.7448, 0.7145, 0.8427], ["O", 0.5485, 0.6389, 0.7736], ["Dy", 0.3663, 0.3992, 0.757], ["O", 0.0097, 0.5035, 0.7787], ["O", 0.7927, 0.3781, 0.7056], ["O", 0.8223, 0.6569, 0.6574], ["Ta", 0.5537, 0.0123, 0.746], ["Ta", 0.9289, 0.7846, 0.8289], ["O", 0.7779, 0.6341, 0.7914], ["Ta", 0.6914, 0.204, 0.6847], ["O", 0.3213, 0.5071, 0.7131], ["O", 0.3399, 0.1567, 0.9626], ["O", 0.3358, 0.6805, 0.66], ["O", 0.3519, 0.6699, 0.9634], ["O", 0.1797, 0.346, 0.7857], ["Dy", 0.8858, 0.3335, 0.7467], ["O", 0.1753, 0.3506, 0.9616], ["O", 0.73, 0.0954, 0.7166], ["O", 0.5099, 0.1331, 0.708], ["Dy", 0.1661, 0.569, 0.9268], ["O", 0.4748, 0.0912, 0.9055], ["O", 0.6752, 0.3516, 0.9613], ["O", 0.6638, 0.195, 0.7667], ["O", 0.2123, 0.9039, 0.7285], ["Ta", 0.7133, 0.5053, 0.9277], ["O", 0.0204, 0.3036, 0.7112], ["Ta", 0.6071, 0.5267, 0.8185], ["O", 0.0072, 0.5094, 0.9617], ["O", 0.6765, 0.8485, 0.6588], ["Dy", 0.2932, 0.2883, 0.9316], ["O", 0.9014, 0.6737, 0.7381], ["O", 0.9878, 0.9836, 0.9618], ["O", 0.4951, 0.4978, 0.9642], ["Dy", 0.682, 0.1177, 0.8139], ["Dy", 0.3406, 0.9148, 0.6853], ["O", 0.1489, 0.8182, 0.6574], ["Ta", 0.3084, 0.9619, 0.9312], ["O", 0.1738, 0.8457, 0.9638], ["Dy", 0.4703, 0.3279, 0.6862], ["Ta", 0.0335, 0.1396, 0.7891], ["Ta", 0.0931, 0.1157, 0.8666], ["Dy", 0.9691, 0.6666, 0.69], ["O", 0.018, 0.5058, 0.6592], ["O", 0.7495, 0.3557, 0.9036], ["O", 0.8377, 0.3219, 0.8403], ["Ta", 0.8753, 0.4705, 0.8693], ["O", 0.012, 0.9254, 0.7025], ["O", 0.0501, 0.4894, 0.8802], ["O", 0.3333, 0.1494, 0.6576], ["O", 0.8208, 0.1733, 0.6576], ["O", 0.4991, 0.5111, 0.6584], ["Dy", 0.1588, 0.7183, 0.762], ["Ta", 0.4895, 0.7437, 0.8041], ["O", 0.9959, 0.037, 0.6547], ["O", 0.2646, 0.2706, 0.8822], ["Ta", 0.1495, 0.4657, 0.6904], ["O", 0.0433, 0.2038, 0.8354], ["O", 0.2217, 0.1183, 0.7756], ["Ta", 0.1459, 0.0379, 0.7307], ["O", 0.5716, 0.8921, 0.8317], ["O", 0.8951, 0.1982, 0.7879], ["O", 0.2871, 0.224, 0.7188], ["Dy", 0.9361, 0.8701, 0.9204], ["O", 0.8287, 0.1631, 0.9625], ["Dy", 0.4551, 0.2286, 0.8703], ["O", 0.64, 0.4252, 0.8494], ["O", 0.954, 0.621, 0.8391], ["O", 0.4832, 0.0019, 0.962], ["Dy", 0.6738, 0.169, 0.9348]]}, "structure_after_r2scan": {"lattice_angstrom": [[9.228, 5.328, 0.0], [-9.228, 5.328, 0.0], [0.0, 0.0, 44.198]], "sites_fractional": [["Si", 0.0035, 0.5001, 0.6218], ["Si", 0.1649, 0.8326, 0.6202], ["Si", 0.002, 0.0063, 0.6194], ["Si", 0.1692, 0.3353, 0.62], ["Si", 0.3359, 0.6683, 0.6217], ["Si", 0.3319, 0.1642, 0.6203], ["Si", 0.5013, 0.5017, 0.6203], ["Si", 0.6709, 0.8363, 0.6213], ["Si", 0.5041, 0.0025, 0.6192], ["Si", 0.6655, 0.3311, 0.6187], ["Si", 0.8317, 0.6666, 0.621], ["Si", 0.8335, 0.1655, 0.6197], ["C", 0.1684, 0.6665, 0.6067], ["C", 0.334, 0.9985, 0.6062], ["C", 0.1701, 0.1702, 0.6054], ["C", 0.3355, 0.5028, 0.6064], ["C", 0.502, 0.8337, 0.607], ["C", 0.5001, 0.3341, 0.6061], ["C", 0.667, 0.6682, 0.6064], ["C", 0.8324, 0.0006, 0.6053], ["C", 0.6688, 0.1675, 0.605], ["C", 0.8352, 0.4996, 0.6072], ["C", 0.9996, 0.8346, 0.6065], ["C", 0.0005, 0.3331, 0.6067], ["Si", 0.1671, 0.6663, 0.5636], ["Si", 0.3331, 0.9994, 0.5633], ["Si", 0.1675, 0.1676, 0.5631], ["Si", 0.3338, 0.5008, 0.5634], ["Si", 0.5001, 0.8328, 0.5636], ["Si", 0.4997, 0.3336, 0.5632], ["Si", 0.6668, 0.6672, 0.5635], ["Si", 0.8326, 0.9998, 0.563], ["Si", 0.6671, 0.1666, 0.5626], ["Si", 0.8341, 0.5, 0.5637], ["Si", 0.9997, 0.8334, 0.5635], ["Si", 0.9998, 0.3331, 0.5635], ["C", 0.1667, 0.5, 0.5489], ["C", 0.3333, 0.8333, 0.5489], ["C", 0.1667, 1.0, 0.5489], ["C", 0.3333, 0.3333, 0.5489], ["C", 0.5, 0.6667, 0.5489], ["C", 0.5, 0.1667, 0.5489], ["C", 0.6667, 0.5, 0.5489], ["C", 0.8333, 0.8333, 0.5489], ["C", 0.6667, 1.0, 0.5489], ["C", 0.8333, 0.3333, 0.5489], ["C", 0.0, 0.6667, 0.5489], ["C", 0.0, 0.1667, 0.5489], ["Si", 0.1667, 0.5, 0.5061], ["Si", 0.3333, 0.8333, 0.5061], ["Si", 0.1667, 1.0, 0.5061], ["Si", 0.3333, 0.3333, 0.5061], ["Si", 0.5, 0.6667, 0.5061], ["Si", 0.5, 0.1667, 0.5061], ["Si", 0.6667, 0.5, 0.5061], ["Si", 0.8333, 0.8333, 0.5061], ["Si", 0.6667, 1.0, 0.5061], ["Si", 0.8333, 0.3333, 0.5061], ["Si", 0.0, 0.6667, 0.5061], ["Si", 0.0, 0.1667, 0.5061], ["C", 0.1667, 0.6667, 0.4918], ["C", 0.3333, 0.0, 0.4918], ["C", 0.1667, 0.1667, 0.4918], ["C", 0.3333, 0.5, 0.4918], ["C", 0.5, 0.8333, 0.4918], ["C", 0.5, 0.3333, 0.4918], ["C", 0.6667, 0.6667, 0.4918], ["C", 0.8333, 0.0, 0.4918], ["C", 0.6667, 0.1667, 0.4918], ["C", 0.8333, 0.5, 0.4918], ["C", 0.0, 0.8333, 0.4918], ["C", 0.0, 0.3333, 0.4918], ["Si", 0.1667, 0.6667, 0.4491], ["Si", 0.3333, 0.0, 0.4491], ["Si", 0.1667, 0.1667, 0.4491], ["Si", 0.3333, 0.5, 0.4491], ["Si", 0.5, 0.8333, 0.4491], ["Si", 0.5, 0.3333, 0.4491], ["Si", 0.6667, 0.6667, 0.4491], ["Si", 0.8333, 0.0, 0.4491], ["Si", 0.6667, 0.1667, 0.4491], ["Si", 0.8333, 0.5, 0.4491], ["Si", 0.0, 0.8333, 0.4491], ["Si", 0.0, 0.3333, 0.4491], ["C", 1.0, 0.5, 0.435], ["C", 0.1667, 0.8333, 0.435], ["C", 0.0, 0.0, 0.435], ["C", 0.1667, 0.3333, 0.435], ["C", 0.3333, 0.6667, 0.435], ["C", 0.3333, 0.1667, 0.435], ["C", 0.5, 0.5, 0.435], ["C", 0.6667, 0.8333, 0.435], ["C", 0.5, 1.0, 0.435], ["C", 0.6667, 0.3333, 0.435], ["C", 0.8333, 0.6667, 0.435], ["C", 0.8333, 0.1667, 0.435], ["Si", 1.0, 0.5, 0.3922], ["Si", 0.1667, 0.8333, 0.3922], ["Si", 0.0, 0.0, 0.3922], ["Si", 0.1667, 0.3333, 0.3922], ["Si", 0.3333, 0.6667, 0.3922], ["Si", 0.3333, 0.1667, 0.3922], ["Si", 0.5, 0.5, 0.3922], ["Si", 0.6667, 0.8333, 0.3922], ["Si", 0.5, 1.0, 0.3922], ["Si", 0.6667, 0.3333, 0.3922], ["Si", 0.8333, 0.6667, 0.3922], ["Si", 0.8333, 0.1667, 0.3922], ["C", 0.1667, 0.6667, 0.3779], ["C", 0.3333, 0.0, 0.3779], ["C", 0.1667, 0.1667, 0.3779], ["C", 0.3333, 0.5, 0.3779], ["C", 0.5, 0.8333, 0.3779], ["C", 0.5, 0.3333, 0.3779], ["C", 0.6667, 0.6667, 0.3779], ["C", 0.8333, 0.0, 0.3779], ["C", 0.6667, 0.1667, 0.3779], ["C", 0.8333, 0.5, 0.3779], ["C", 0.0, 0.8333, 0.3779], ["C", 0.0, 0.3333, 0.3779], ["H", 0.1667, 0.6667, 0.3537], ["H", 0.3333, 0.0, 0.3537], ["H", 0.1667, 0.1667, 0.3537], ["H", 0.3333, 0.5, 0.3537], ["H", 0.5, 0.8333, 0.3537], ["H", 0.5, 0.3333, 0.3537], ["H", 0.6667, 0.6667, 0.3537], ["H", 0.8333, 0.0, 0.3537], ["H", 0.6667, 0.1667, 0.3537], ["H", 0.8333, 0.5, 0.3537], ["H", 0.0, 0.8333, 0.3537], ["H", 0.0, 0.3333, 0.3537], ["Si", 0.9991, 0.4988, 0.9986], ["Si", 0.1637, 0.8319, 0.0006], ["Si", 0.997, 0.9966, 0.9986], ["Si", 0.164, 0.334, 0.9983], ["Si", 0.3353, 0.6668, 0.0009], ["Si", 0.3305, 0.1613, 0.9991], ["Si", 0.4977, 0.4977, 0.0028], ["Si", 0.665, 0.8352, 0.0001], ["Si", 0.4933, 0.997, 1.0], ["Si", 0.6681, 0.3356, 0.9998], ["Si", 0.8312, 0.6627, 0.9992], ["Si", 0.8339, 0.165, 0.9989], ["C", 0.1668, 0.6657, 0.0136], ["C", 0.3302, 0.9979, 0.0147], ["C", 0.1653, 0.1661, 0.0126], ["C", 0.3316, 0.4984, 0.0147], ["C", 0.4993, 0.8346, 0.0144], ["C", 0.4988, 0.3307, 0.0136], ["C", 0.6659, 0.6666, 0.0138], ["C", 0.8323, 0.9987, 0.0138], ["C", 0.6641, 0.1656, 0.0128], ["C", 0.833, 0.4992, 0.0139], ["C", 0.9963, 0.8298, 0.0138], ["C", 0.9988, 0.3326, 0.0135], ["Si", 0.1666, 0.6663, 0.0566], ["Si", 0.3327, 0.9997, 0.0571], ["Si", 0.1661, 0.1665, 0.0561], ["Si", 0.3323, 0.4993, 0.0572], ["Si", 0.4999, 0.8339, 0.0571], ["Si", 0.4996, 0.3323, 0.0569], ["Si", 0.6672, 0.6672, 0.0569], ["Si", 0.8333, 0.9998, 0.0566], ["Si", 0.6662, 0.1666, 0.0563], ["Si", 0.8335, 0.4998, 0.0567], ["Si", 0.999, 0.8324, 0.0566], ["Si", 0.9999, 0.333, 0.0563], ["C", 0.1667, 0.5, 0.0711], ["C", 0.3333, 0.8333, 0.0711], ["C", 0.1667, 1.0, 0.0711], ["C", 0.3333, 0.3333, 0.0711], ["C", 0.5, 0.6667, 0.0711], ["C", 0.5, 0.1667, 0.0711], ["C", 0.6667, 0.5, 0.0711], ["C", 0.8333, 0.8333, 0.0711], ["C", 0.6667, 1.0, 0.0711], ["C", 0.8333, 0.3333, 0.0711], ["C", 0.0, 0.6667, 0.0711], ["C", 0.0, 0.1667, 0.0711], ["Si", 0.1667, 0.5, 0.1139], ["Si", 0.3333, 0.8333, 0.1139], ["Si", 0.1667, 1.0, 0.1139], ["Si", 0.3333, 0.3333, 0.1139], ["Si", 0.5, 0.6667, 0.1139], ["Si", 0.5, 0.1667, 0.1139], ["Si", 0.6667, 0.5, 0.1139], ["Si", 0.8333, 0.8333, 0.1139], ["Si", 0.6667, 1.0, 0.1139], ["Si", 0.8333, 0.3333, 0.1139], ["Si", 0.0, 0.6667, 0.1139], ["Si", 0.0, 0.1667, 0.1139], ["C", 0.1667, 0.6667, 0.1282], ["C", 0.3333, 0.0, 0.1282], ["C", 0.1667, 0.1667, 0.1282], ["C", 0.3333, 0.5, 0.1282], ["C", 0.5, 0.8333, 0.1282], ["C", 0.5, 0.3333, 0.1282], ["C", 0.6667, 0.6667, 0.1282], ["C", 0.8333, 0.0, 0.1282], ["C", 0.6667, 0.1667, 0.1282], ["C", 0.8333, 0.5, 0.1282], ["C", 0.0, 0.8333, 0.1282], ["C", 0.0, 0.3333, 0.1282], ["Si", 0.1667, 0.6667, 0.1709], ["Si", 0.3333, 0.0, 0.1709], ["Si", 0.1667, 0.1667, 0.1709], ["Si", 0.3333, 0.5, 0.1709], ["Si", 0.5, 0.8333, 0.1709], ["Si", 0.5, 0.3333, 0.1709], ["Si", 0.6667, 0.6667, 0.1709], ["Si", 0.8333, 0.0, 0.1709], ["Si", 0.6667, 0.1667, 0.1709], ["Si", 0.8333, 0.5, 0.1709], ["Si", 0.0, 0.8333, 0.1709], ["Si", 0.0, 0.3333, 0.1709], ["C", 1.0, 0.5, 0.185], ["C", 0.1667, 0.8333, 0.185], ["C", 0.0, 0.0, 0.185], ["C", 0.1667, 0.3333, 0.185], ["C", 0.3333, 0.6667, 0.185], ["C", 0.3333, 0.1667, 0.185], ["C", 0.5, 0.5, 0.185], ["C", 0.6667, 0.8333, 0.185], ["C", 0.5, 1.0, 0.185], ["C", 0.6667, 0.3333, 0.185], ["C", 0.8333, 0.6667, 0.185], ["C", 0.8333, 0.1667, 0.185], ["Si", 1.0, 0.5, 0.2279], ["Si", 0.1667, 0.8333, 0.2279], ["Si", 0.0, 0.0, 0.2279], ["Si", 0.1667, 0.3333, 0.2279], ["Si", 0.3333, 0.6667, 0.2279], ["Si", 0.3333, 0.1667, 0.2279], ["Si", 0.5, 0.5, 0.2279], ["Si", 0.6667, 0.8333, 0.2279], ["Si", 0.5, 1.0, 0.2279], ["Si", 0.6667, 0.3333, 0.2279], ["Si", 0.8333, 0.6667, 0.2279], ["Si", 0.8333, 0.1667, 0.2279], ["C", 0.1667, 0.6667, 0.2421], ["C", 0.3333, 0.0, 0.2421], ["C", 0.1667, 0.1667, 0.2421], ["C", 0.3333, 0.5, 0.2421], ["C", 0.5, 0.8333, 0.2421], ["C", 0.5, 0.3333, 0.2421], ["C", 0.6667, 0.6667, 0.2421], ["C", 0.8333, 0.0, 0.2421], ["C", 0.6667, 0.1667, 0.2421], ["C", 0.8333, 0.5, 0.2421], ["C", 0.0, 0.8333, 0.2421], ["C", 0.0, 0.3333, 0.2421], ["H", 0.1667, 0.6667, 0.2663], ["H", 0.3333, 0.0, 0.2663], ["H", 0.1667, 0.1667, 0.2663], ["H", 0.3333, 0.5, 0.2663], ["H", 0.5, 0.8333, 0.2663], ["H", 0.5, 0.3333, 0.2663], ["H", 0.6667, 0.6667, 0.2663], ["H", 0.8333, 0.0, 0.2663], ["H", 0.6667, 0.1667, 0.2663], ["H", 0.8333, 0.5, 0.2663], ["H", 0.0, 0.8333, 0.2663], ["H", 0.0, 0.3333, 0.2663], ["O", 0.8745, 0.6048, 0.901], ["O", 0.8204, 0.6471, 0.9615], ["O", 0.1733, 0.9866, 0.9098], ["O", 0.1546, 0.6322, 0.7107], ["Ta", 0.7331, 0.6453, 0.7475], ["O", 0.4931, 0.3503, 0.7914], ["O", 0.6469, 0.8234, 0.9627], ["Dy", 0.867, 0.9941, 0.6912], ["O", 0.2555, 0.0834, 0.8395], ["O", 0.4696, 0.8223, 0.7204], ["Ta", 0.5139, 0.65, 0.9395], ["O", 0.5208, 0.0133, 0.6567], ["O", 0.7338, 0.7872, 0.7226], ["O", 0.1746, 0.3574, 0.6569], ["O", 0.6155, 0.899, 0.7769], ["O", 0.4664, 0.5574, 0.8289], ["O", 0.2697, 0.7749, 0.9138], ["Dy", 0.0742, 0.4156, 0.8152], ["O", 0.0137, 0.8743, 0.8592], ["O", 0.9489, 0.9176, 0.7989], ["O", 0.4907, 0.0974, 0.827], ["Ta", 0.3119, 0.0207, 0.8044], ["O", 0.9521, 0.037, 0.8967], ["O", 0.5277, 0.3789, 0.9119], ["O", 0.1491, 0.8301, 0.804], ["O", 0.0092, 0.0751, 0.7462], ["O", 0.6507, 0.3085, 0.6563], ["O", 0.6771, 0.6671, 0.9178], ["O", 0.3606, 0.5346, 0.9139], ["O", 0.3922, 0.9469, 0.7724], ["Dy", 0.5302, 0.675, 0.6918], ["O", 0.3024, 0.6548, 0.7962], ["O", 0.587, 0.4926, 0.7254], ["O", 0.7469, 0.701, 0.8378], ["O", 0.5651, 0.6263, 0.7753], ["Dy", 0.3715, 0.3936, 0.7563], ["O", 0.0198, 0.4898, 0.7763], ["O", 0.7694, 0.3505, 0.7076], ["O", 0.8248, 0.6587, 0.6576], ["Ta", 0.5605, 0.9917, 0.7469], ["Ta", 0.933, 0.7602, 0.8251], ["O", 0.7855, 0.6026, 0.7899], ["Ta", 0.6828, 0.1805, 0.685], ["O", 0.3257, 0.4983, 0.7127], ["O", 0.336, 0.1535, 0.962], ["O", 0.3425, 0.6727, 0.6602], ["O", 0.354, 0.6633, 0.9636], ["O", 0.1895, 0.3263, 0.7876], ["Dy", 0.8767, 0.3143, 0.7467], ["O", 0.1747, 0.3512, 0.9612], ["O", 0.7384, 0.0834, 0.7176], ["O", 0.5055, 0.0944, 0.7103], ["Dy", 0.1619, 0.547, 0.9287], ["O", 0.4687, 0.0773, 0.9057], ["O", 0.675, 0.346, 0.9614], ["O", 0.6654, 0.1721, 0.7689], ["O", 0.2189, 0.895, 0.7291], ["Ta", 0.7145, 0.4972, 0.9275], ["O", 0.0253, 0.318, 0.7117], ["Ta", 0.6099, 0.5062, 0.8168], ["O", 0.0024, 0.5049, 0.9621], ["O", 0.6778, 0.8421, 0.659], ["Dy", 0.3014, 0.2931, 0.9315], ["O", 0.9099, 0.6597, 0.7374], ["O", 0.9898, 0.9842, 0.9624], ["O", 0.4961, 0.4961, 0.9639], ["Dy", 0.6879, 0.0939, 0.8151], ["Dy", 0.341, 0.8714, 0.6877], ["O", 0.1612, 0.8234, 0.6574], ["Ta", 0.3032, 0.944, 0.9307], ["O", 0.1672, 0.8408, 0.9636], ["Dy", 0.4808, 0.3228, 0.6854], ["Ta", 0.0388, 0.1205, 0.7891], ["Ta", 0.0936, 0.0818, 0.8682], ["Dy", 0.9814, 0.6788, 0.6888], ["O", 0.0187, 0.5056, 0.6595], ["O", 0.7431, 0.3391, 0.9027], ["O", 0.8455, 0.302, 0.8409], ["Ta", 0.8768, 0.4509, 0.8695], ["O", 0.0219, 0.9192, 0.7021], ["O", 0.0466, 0.469, 0.8833], ["O", 0.3342, 0.1603, 0.6568], ["O", 0.8184, 0.161, 0.658], ["O", 0.5017, 0.5022, 0.658], ["Dy", 0.1736, 0.708, 0.761], ["Ta", 0.4962, 0.7249, 0.8057], ["O", 0.0009, 0.0333, 0.6546], ["O", 0.2646, 0.2439, 0.8833], ["Ta", 0.1592, 0.4697, 0.6892], ["O", 0.0424, 0.1614, 0.8352], ["O", 0.2256, 0.0966, 0.7758], ["Ta", 0.1582, 0.0323, 0.7303], ["O", 0.5676, 0.8693, 0.8341], ["O", 0.907, 0.19, 0.7887], ["O", 0.3044, 0.2186, 0.7197], ["Dy", 0.9346, 0.8516, 0.9243], ["O", 0.8282, 0.1597, 0.9626], ["Dy", 0.4593, 0.2144, 0.8699], ["O", 0.6441, 0.4083, 0.8482], ["O", 0.957, 0.5984, 0.8386], ["O", 0.4781, 0.9943, 0.9622], ["Dy", 0.6687, 0.1613, 0.9358]]}, "definitions": "The barrier for holes is the channel's valence edge less the insulator's, and that for electrons is the insulator's conduction edge less the channel's. By our own rule, the glass's valence edge passes over one filled level for every 20 anions, which in oxides usually puts it 0.2 to 0.7 eV under the highest, and with nitrogen can put it further. Its conduction edge passes over up to as many empty levels that are spread over fewer than ten atoms.", "run_times": ["r²SCAN and HSE06 on the channel's crystal in our DFT code (8 atoms): 8 s on 16 vCPUs (Intel Xeon).", "melt, quench and vibrations of the glass with PET-MAD, 6 runs (96 atoms): 1,437 to 1,904 s each on 4 vCPUs (AMD EPYC).", "r²SCAN relaxation of the glass in our DFT code, 6 runs (96 atoms): 170 to 428 s each on 16 vCPUs (AMD EPYC, Intel Xeon).", "levels of the glass in our DFT code, once with HSE06 and twice with dielectric-dependent PBE0, 6 runs (96 atoms): 178 to 987 s each on 16 vCPUs (AMD EPYC, Intel Xeon).", "melt and quench of the insulator on the channel with PET-MAD, 10 runs (270 atoms): 681 to 1,952 s each on 16 vCPUs (AMD EPYC, Intel Xeon).", "r²SCAN relaxation of the stack in our DFT code, 10 runs (366 atoms): 243 to 495 s each on 16 vCPUs (AMD EPYC, Intel Xeon)."]}